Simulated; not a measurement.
{"formula": "Y2MgCu2", "space_group": "P4/mbm", "property": "electron–phonon coupling and superconductivity", "method": {"name": "Harmonic phonons and their coupling to the electrons by linear response in r²SCAN, without spin–orbit coupling, and then the isotropic Eliashberg equations, with an assumed μ* of 0.13, the conventional value (arXiv:cond-mat/9604124), which we take at the phonons' root mean square energy", "program": "dft", "known_error": "In our tests on 39 superconductors it gave 0.3 to 5.5 times the measured transition temperature, and typically 1.3 times, on 20 its λ was typically 1.5 times the value inferred from experiment, and a few metals that hardly superconduct, or don't, got transitions of up to 12 K."}, "notes": ["The mesh of phonons stands for a supercell 13 Å wide. The electrons' smearing of 0.4 eV, with which the phonons were calculated, can hide a weak charge-density wave. For the sums over the Fermi surface, the phonons and their coupling were interpolated onto a much denser mesh.", "Spin fluctuations are left out, and if they are strong here they would lower the transition, or remove it.", "Our own script gets the gap at 0 K, which is Δ and not 2Δ, from the isotropic transition by Mitrović's fit, the coherence length from that gap, and the penetration depth from λ and the plasma energy, as means over directions for a crystal without defects."], "structure": {"cell": {"a": 7.625, "c": 3.71}, "sites": [["Y", "4g", 0.1712, 0.6712, 0], ["Mg", "2b", 0, 0, 0.5], ["Cu", "4h", 0.379, 0.879, 0.5]], "relaxed_in": "r²SCAN", "starting_structure": "a measured one from the Crystallography Open Database"}, "values": {"electron_phonon_coupling_lambda": 0.72, "lambda_by_the_element_that_moves": {"Y": 0.37, "Mg": 0.07, "Cu": 0.28}, "three_lowest_branches_share_of_lambda_percent": 29, "most_strongly_coupled_share_of_the_zone_that_gives_half_of_lambda_percent": 32, "superconducting_temperature_K": 3.1, "superconducting_temperature_at_other_mu_star_K": {"0.10": 4.2, "0.16": 2.2}, "superconducting_temperature_anisotropic_K": 3.3, "superconducting_temperature_by_mcmillans_formula_K": 3.4, "superconducting_temperature_by_allen_and_dynes_formula_K": 3.6, "superconducting_gap_meV": 0.49, "gap_spread_percent": 46, "london_penetration_depth_nm": 63, "coherence_length_nm": 88, "sommerfeld_coefficient_with_phonon_enhancement_mJ_per_K2_per_mol_of_formula_units": 23, "states_of_both_spins_at_fermi_level_per_eV_per_atom": 1.12, "plasma_energy_eV": 4.1, "root_mean_square_fermi_speed_1e6_m_per_s": 0.35, "coupling_weighted_logarithmic_mean_phonon_energy_meV": 10, "coupling_weighted_root_mean_square_phonon_energy_meV": 13, "lambda_times_mean_square_phonon_energy_meV2": 130, "phonon_energy_below_which_half_of_lambda_lies_meV": 11, "highest_phonon_energy_meV": 27}, "ground_state": {"method": "r²SCAN", "program": "dft", "energy_above_hull_meV_per_atom": 0, "magnetic_order": "none"}, "notes_on_the_results": {"notes": ["The anisotropic transition temperature is from equations that let the gap vary over the Fermi surface, and follow the density of states away from the Fermi level. At a quarter of that temperature, the middle 90% of the states at the Fermi level have gaps of 0.38 to 0.61 meV, a spread of 46% of their mean.", "With an eighth of the points on the mesh for the Fermi surface, λ comes out 8% lower, and the transition 0.7 K lower. That is usually mostly the coarser mesh's own error, and no error bar. The full mesh's density of states is within 3% of the converged one. The phonons' own mesh wasn't refined. At q = (0.5, 0, 0) and q = (0.5, 0, 0.5) in the reciprocal axes of the cell that is given, where a distortion would double the primitive cell, the phonons are merely interpolated, so an instability there could be missed."]}, "run_times": {"this_property": ["r²SCAN single point, 2 runs (10 atoms): 9 s (54 k-points) and 18 s (400 k-points) on 4 vCPUs (AMD EPYC).", "r²SCAN relaxation, 2 runs (10 atoms): 12 s (180 k-points, 4 steps) and 13 s (400 k-points, 5 steps) on 16 vCPUs (AMD EPYC).", "r²SCAN DFPT electron–phonon coupling with its ground state, Boltzmann resistivity and Eliashberg equations (10 atoms, 216 k-points, 8-point q-mesh, 4,096-point fine k- and q-mesh): 34 min on 60 vCPUs (AMD EPYC).", "Together these used 34 vCPU-hours."]}}